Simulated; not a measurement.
{"material": "amorphous Fe₆₂B₂₄Co₇Hf₇", "nominal_atomic_percent": {"B": 24.0, "Co": 7.0, "Fe": 62.0, "Hf": 7.0}, "how_its_cells_were_made": "The learned potential PET-OMat-S 1.0 cooled 4 melts of about 100 atoms (starting temperature 2400 to 2600 K) at 67 to 73 K/ps, with its pressure corrected to DFT's, to 45% of their starting temperature, and then to 300 K in a few ps. VASP, in r²SCAN at one k-point, with collinear spin from a ferromagnetic start, then relaxed each glass's atoms and volume at 0 K. So fast a quench leaves more disorder than a real glass has, and the composition may really crystallise or unmix.", "cell": "Number 1 of 4. One cell's values scatter about the glass's.", "atoms_in_the_cell": {"B": 23, "Co": 7, "Fe": 60, "Hf": 7}, "structure": {"method": "A learned potential's quench, relaxed in r²SCAN by VASP.", "cubic_cell_side_angstrom": 10.16, "positions_angstrom": {"B": [[7.17, 9.71, 3.3], [8.49, 1.72, 0.01], [0.61, 4.54, 5.36], [4.46, 0.44, 8.63], [8.96, 0.59, 6.71], [5.16, 7.09, 9.39], [4.58, 4.27, 5.1], [1.69, 5.53, 2.26], [9.01, 7.02, 3.08], [2.15, 3.26, 7.94], [3.12, 0.69, 9.86], [6.65, 6.13, 9.74], [2.23, 2.35, 3.73], [0.89, 9.66, 1.86], [4.89, 3.29, 0.51], [1.43, 8.56, 6.11], [9.8, 6.11, 0.08], [6.05, 2.6, 1.7], [5.41, 7.44, 5.95], [8.24, 4.02, 3.87], [3.94, 8.77, 3.49], [5.59, 1.48, 4.98], [8.19, 5.93, 6.73]], "Co": [[5.91, 1.2, 3.05], [3.86, 6.15, 5.28], [9.77, 7.5, 6.85], [4.48, 0.67, 6.52], [4.99, 4.99, 9.45], [5.44, 7.38, 3.86], [2.9, 9.09, 7.85]], "Fe": [[8.18, 9.07, 7.73], [9.35, 9.2, 3.03], [8.08, 6.32, 1.01], [1.36, 3.3, 1.9], [7.29, 5.77, 3.2], [1.84, 9.1, 3.71], [6.32, 4.65, 1.25], [4.44, 8.99, 9.86], [8.52, 6.72, 8.78], [2.72, 5.03, 8.7], [6.41, 5.45, 5.49], [2.19, 0.31, 5.74], [0.5, 9.8, 7.75], [4.72, 4.69, 7.14], [5.54, 8.93, 7.49], [10.01, 9.61, 5.38], [9.76, 1.31, 1.7], [5.37, 6.88, 1.35], [5.38, 9.27, 2.05], [3.72, 0.66, 3.76], [2.29, 1.14, 1.69], [8.11, 3.07, 2.02], [3.54, 8.45, 5.51], [4.86, 5.17, 3.27], [2.6, 1.29, 7.91], [5.62, 9.55, 4.74], [0.73, 7.44, 1.67], [0.78, 0.99, 3.64], [9.03, 5.6, 4.92], [8.9, 4.07, 0.02], [0.02, 3.34, 3.85], [2.44, 4.55, 6.28], [3.19, 6.91, 2.83], [1.92, 6.83, 7.06], [6.26, 3.38, 3.89], [4.8, 2.54, 8.41], [3.99, 2.87, 2.5], [3.6, 2.53, 5.41], [0.91, 7.28, 9.13], [2.48, 4.42, 3.89], [3.46, 4.89, 1.28], [3.01, 9.05, 1.62], [8.45, 2.15, 8.02], [3.08, 7.03, 0.01], [7.41, 0.57, 1.43], [6.45, 6.73, 7.7], [6.07, 2.96, 6.28], [3.02, 2.92, 10.01], [6.87, 0.74, 6.76], [9.74, 5.18, 2.26], [6.65, 0.45, 9.22], [4.09, 6.94, 7.67], [7.2, 4.45, 8.09], [1.23, 5.01, 0.27], [1.61, 9.47, 9.94], [7.43, 8.1, 2.22], [6.8, 8.28, 9.91], [4.85, 1.16, 0.68], [6.77, 2.79, 9.87], [8.43, 3.67, 6.04]], "Hf": [[0.98, 6.78, 4.41], [9.22, 9.22, 0.1], [0.64, 2.08, 9.51], [0.04, 4.83, 7.82], [0.63, 2.22, 6.23], [8.21, 1.35, 4.41], [7.8, 8.0, 5.11]]}}, "density": {"method": "The volume that VASP's r²SCAN gave after the learned potential's quench.", "known_error": "Against 31 measured amorphous metals it was 3% high on average, and its root-mean-square error in a change was 9%.", "g_per_cm3": 8.33}}